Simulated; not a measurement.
{"film": "amorphous In–Ga–Zn oxide (In:Ga:Zn = 5:1:6)", "defect": "one or two trapped holes", "series": "Trapped holes in amorphous In–Ga–Zn oxide (In:Ga:Zn = 5:1:6), from site to site", "method": "Plane-wave PAW DFT in our DFT code, at the one k-point (¼, ¼, ¼) and at the film's own fixed lattice. r²SCAN found the structures, with the middle of a smooth cutoff at 330 eV in the searches and then at 540 eV. HSE06, DD-PBE0 and HISS are single points at those structures, at 510 eV. DD-PBE0 has 1/ε∞ = 0.256 of exact exchange, by the film's calculated ε∞, and HISS is a double range-separated hybrid. An even number of electrons was relaxed without spin, and then tested for a lower magnetic state in r²SCAN, but not in the hybrids. \"HSE06, relaxed\" is no single point, but has each structure converged again in HSE06. At each charge DFT relaxed starting structures about the site. Where a first round of those gave a form of the wanted sort, with an even number of electrons, a learned potential proposed more. The lowest form of that sort was taken, which needn't be the lowest in the cell. Where hops were searched, it then settled, step by step, into any lower minimum that it reaches with its charge kept, either over less than 0.2 eV or, if that minimum is no hop away, by a way no higher than its lowest hop. The film wasn't annealed about it. No atom comes or goes, and charge 0 is the perfect film. At +2 two O are bonded, as a peroxide. The first starts lay within about 3.5 Å of the chosen O, and were followed wherever they relaxed to. At +1 one hole is trapped, within 4.2 Å of the chosen O, and may lie on other atoms. A single hole counts as trapped if two atoms have at least 0.45 of its spin in r²SCAN, by Hirshfeld's moments. r²SCAN tends to spread a hole, and to distort the film too little about it. It may find none where a hybrid would, and the hybrids' single points may bind one too weakly. That, or a missed form, would make the correlation energy U too low. So a hole was also relaxed in HSE06 directly, with the metals pushed back from one O near the defect, and the spin set there. It began from r²SCAN's lowest minimum, or from the form with no hole, and r²SCAN's starts may include its result. In \"HSE06, relaxed\", levels and comparisons between sites take the lower of the two forms, unless that hole went over 4.2 Å away. Where it's over 0.1 eV the lower, those comparisons leave out the other methods' values that involve this charge, as a film's means always do. They leave out those values in every method where HSE06's hole didn't stay at the defect, and r²SCAN's lies over 0.2 eV above one that spread or went elsewhere. A formation energy has the Fermi level at the same method's conduction edge and has Kumagai and Oba's correction for a charge's images. A level (q/q′) is the Fermi level at which those charges' lowest forms tie. Unless they say otherwise, levels are counted from the same method's conduction edge in the perfect cell, with its atoms at rest, so a positive one is in the band. The valence edge is that cell's highest filled level, and a level under it means that the holes would rather be in the band. Two charges' forms may lie at different places, and what is calculated from both then includes the energy of that move. The edges are from a 2×2×2 mesh through Γ. Electrons that spread over more than a quarter of the atoms are the band's, and give no value. Atoms' charges and spins, lengths and harmonic wavenumbers are r²SCAN's, the last with all but the defect's own atoms held. A free energy adds the ideal gases, those atoms' modes and an O₂'s spin states, less the chosen O's three modes for each O of the film that those atoms include or replace, and no other change in the film's vibrations or edges. To see whether the glass itself had relaxed, each of r²SCAN's forms was undone and relaxed, which can miss a gain. A form one hop away wasn't, and may include one. It's the end of a hop that was recorded, and others may end lower. In, Ga and Zn count as bonded to O, F or N within 2.65, 2.35 and 2.5 Å, and to Cl within 0.35 more. Two anions are bonded within 2.1 Å, or 2.3 with Cl. A metal's count of O leaves out an added O₂. Its bond to O is broken or made if it passes that length by 0.15 Å on both sides. Coordinates are in Å from the middle of the defect's anions, or from the O that has most of a lone hole, as are a form's distances to the chosen site and to other forms. The film's change leaves out any atom that is added or taken out, with its bonds.", "film's_making": "The film is modelled by 7 cubic, periodic and stoichiometric cells of 162 atoms, with no surface and no hydrogen of their own. A learned potential cooled each from a melt, at 10 K/ps from 1,900 to 700 K, at no pressure. 1 more of this film's cells was dropped for beginning to crystallise. r²SCAN relaxed the cells to zero pressure, though a cube keeps a shear stress of about 1 GPa, and aged them: it put a vacancy (neutral, and +2) or a proton at each O, or a hydride beside each metal atom, relaxed, undid that and relaxed again, and kept any form that was over 0.04 eV lower with no O–O or metal–metal bond. A wider search can still find lower ones. A sputtered or ALD film isn't made so, and its structure may differ.", "known_errors": "At 30 sites of ten such defects in three compositions, r²SCAN's search was repeated with up to twice the starts and other random shakes. Of their 55 forms, 51 kept their energy within 0.05 eV. The other four differed by 0.3 to 0.5 eV (20 to 35% of r²SCAN's mean gap), two each way, so a search can miss a lower form. In cells four times as large, relaxed again in r²SCAN at the lower cutoff and with no new search, 55 formation energies moved by 0.13 eV, and 39 levels by 0.12 (root mean squares; both about 9% of that gap). Those of charged added O, of two holes and of two trapped electrons moved by up to 0.5. One lone hole spread further there. At the same structures, 16 r²SCAN levels differed in VASP by 0.04 eV, and 47 formation energies by 0.08 (root mean squares; 3 and 6% of that gap). From each method's conduction edge, 27 two-electron levels of added O, and of N, F or Cl in an O's place, lay on average 0.60 eV higher in r²SCAN than in the RPA with G₀W₀'s edge, and 0.42 higher in HSE06 (20 and 14% of G₀W₀'s gap). DD-PBE0's and HISS's differed from the RPA's by 2 and 4% of it (root mean squares).", "lab_check": "No energy or level of this defect in an amorphous film was compared with a measurement, so those and their trends with composition are unchecked. We found no sound measured energy of a peroxide of In, Ga or Zn. In crystals, the enthalpies of making Li₂O₂, SrO₂ and BaO₂ from their metals' oxides and O₂ were compared with measured ones, at 298 K and with r²SCAN's harmonic modes. HSE06's were too high by 0.29 eV for each added O (a root mean square; 49% of their size), which misses our bar of 0.2 eV, DD-PBE0's by 49%, HISS's by 41% and r²SCAN's by 27%. HSE06's changes between metals were off by 17% of the measured changes, within our bar of 50%. In crystalline β-Ga₂O₃ a spin resonance is put down to a hole that traps itself on one O, though that is disputed. r²SCAN's search found none there, which is a miss. HSE06's direct relaxation was added after that, and so doesn't count, but traps one, with its level 0.14 eV (3% of the gap) over the valence edge. HSE06's gap of amorphous InGaZnO₄ is 21% under measured ones, and DD-PBE0's and HISS's are 8 to 9% over.", "cell": {"atoms": "In30 Ga6 Zn36 O90", "side_Å": 12.75, "film's_density_g/cm³": 6.14}, "site": "cell 4, site 129, an O that was chosen for having the largest share of its cell's highest filled level in r²SCAN", "that_O_in_the_perfect_film": {"its_metals_(and_how_many_O_each_has)": "Zn at 1.96 Å (4 O), Zn at 1.98 Å (5 O), Zn at 2.00 Å (5 O), In at 2.15 Å (6 O)", "Bader_charge_e": -1.28, "electron's_potential_energy_over_the_mean_at_O_eV": 0.35, "atoms_within_3.5_Å_of_it_xyz": "O 0.00 0.00 0.00; Zn 0.19 -1.93 -0.30; Zn -1.49 1.00 0.82; Zn 1.83 0.10 0.80; In 0.20 1.70 -1.31; O 1.43 -2.07 1.25; O 2.25 1.61 -0.76; O -1.92 1.96 -1.09; O -0.75 -0.09 2.90; O 0.12 2.97 0.55; O -2.90 -0.44 1.06; O 0.11 0.63 -3.17; O 1.45 -2.39 -1.73; O 1.81 1.14 2.50; O -1.30 -3.13 -0.72; Zn -2.57 -2.30 0.51"}, "cell's_gap_eV": {"r²SCAN": 1.13, "HSE06": 2.22, "DD-PBE0": 2.97, "HISS": 3.11, "HSE06, relaxed": 2.28}, "calculated_static_permittivity_in_the_correction": 13.6, "charges": [{"charge": "+2", "starting_structures": "50, of which 4 shared their charge with a band, or had no bond to hold it", "it_is": "a peroxide ion", "bonds": ["O–O at 1.508 Å"], "its_anions": [{"atom": "O", "its_metals_(and_how_many_O_each_has)": "Zn at 1.99 Å (4 O), Zn at 2.07 Å (4 O), Zn at 2.43 Å (5 O)", "Bader_charge_e": -0.7}, {"atom": "O", "its_metals_(and_how_many_O_each_has)": "Zn at 1.91 Å (5 O), In at 2.32 Å (6 O), Zn at 2.46 Å (5 O)", "Bader_charge_e": -0.72}], "from_the_chosen_site_Å": 2.85, "film's_change": {"furthest_move": "Zn by 1.11 Å", "move_over_0.5_Å": "2 Zn, 4 O and 1 In", "bonds_broken": "2 In–O and 3 Zn–O", "bonds_made": "1 In–O and 3 Zn–O"}, "atoms_within_3.5_Å_xyz": "O 0.29 -0.45 0.53; O -0.29 0.45 -0.53; Zn 1.20 1.62 -0.36; Zn -1.01 -0.51 2.02; Zn 0.55 -2.33 -0.31; Zn -1.10 -1.05 -2.30; In -2.48 1.24 -0.40; O -2.69 -0.35 0.98; O 0.81 -1.85 -2.25; O -1.30 -2.63 -0.90; O 2.70 1.02 -1.54; O -2.60 0.22 -2.24; Zn -2.51 -2.30 0.60", "its_own_atoms'_wavenumbers_cm⁻¹": [831, 485, 430, 285, 265, 207], "formation_energy_eV": {"r²SCAN": 2.51, "HSE06": 2.84, "DD-PBE0": 3.5, "HISS": 3.7, "HSE06, relaxed": 2.88}, "of_which_the_images'_correction_in_r²SCAN_eV": 0.4}, {"charge": "+1", "starting_structures": "12, of which 10 spread the hole over many atoms and 1 trapped their charge on other atoms", "atoms_with_at_least_0.1_of_the_hole's_spin": [{"atom": "O", "its_metals_(and_how_many_O_each_has)": "Zn at 1.93 Å (4 O), Zn at 2.13 Å (5 O), In at 2.20 Å (6 O)", "Bader_charge_e": -1.0, "spin": 0.51}, {"atom": "O", "its_metals_(and_how_many_O_each_has)": "Zn at 1.93 Å (4 O), Zn at 1.93 Å (4 O), Zn at 2.01 Å (4 O)", "Bader_charge_e": -1.1, "spin": 0.34, "from_the_first_Å": 2.48}], "from_the_chosen_site_Å": 3.08, "film's_change": {"furthest_move": "O by 1.22 Å", "move_over_0.5_Å": "1 O and 2 Zn", "bonds_broken": "2 In–O and 3 Zn–O", "bonds_made": "1 In–O and 3 Zn–O"}, "atoms_within_3.5_Å_xyz": "O 0.00 0.00 0.00; Zn 1.67 0.32 0.91; Zn -0.61 -1.51 -1.36; In -2.06 0.62 0.45; O 1.11 -1.30 1.80; O -2.28 -0.38 -1.41; O -1.52 2.38 -0.83; Zn -0.27 2.92 0.61; O -2.24 -0.96 1.85; O 1.22 -2.51 -1.37; Zn -0.51 -1.17 2.84; Zn 0.97 -2.90 0.60; O 3.06 0.21 -0.58; O 1.23 2.92 -0.67; O -0.89 -3.22 -0.01; O -1.78 2.11 2.09", "formation_energy_eV": {"r²SCAN": 1.63, "HSE06": 2.03, "DD-PBE0": 2.37, "HISS": 2.54, "HSE06, relaxed": 2.03}, "of_which_the_images'_correction_in_r²SCAN_eV": 0.07, "the_hole_as_it_relaxed_in_HSE06_directly,_with_that_method's_lengths_and_spins": {"atoms_with_at_least_0.1_of_the_hole's_spin": [{"atom": "O", "its_metals_(and_how_many_O_each_has)": "Zn at 1.98 Å (4 O), Zn at 2.09 Å (4 O), In at 2.18 Å (6 O), Zn at 2.34 Å (5 O)", "spin": 0.52}, {"atom": "O", "its_metals_(and_how_many_O_each_has)": "Zn at 2.03 Å (4 O), In at 2.05 Å (6 O), In at 2.27 Å (6 O)", "spin": 0.3, "from_the_first_Å": 2.44}], "from_the_chosen_site_Å": 2.87, "from_the_other_charges'_forms_Å": {"+2": 1.6}, "film's_change": {"furthest_move": "O by 0.34 Å"}, "formation_energy_eV": {"HSE06, relaxed": 1.95}}}], "between_the_charges'_forms_in_r²SCAN_Å": {"+2 and +1": 1.1}, "levels_from_the_conduction_edge_eV": {"(+2/0)": {"r²SCAN": -1.25, "HSE06": -1.42, "DD-PBE0": -1.75, "HISS": -1.85, "HSE06, relaxed": -1.44}, "(+2/+1)": {"r²SCAN": -0.87, "HSE06": -0.81, "DD-PBE0": -1.13, "HISS": -1.16, "HSE06, relaxed": -0.93}, "(+1/0)": {"r²SCAN": -1.63, "HSE06": -2.03, "DD-PBE0": -2.37, "HISS": -2.54, "HSE06, relaxed": -1.95}}, "those_levels_over_the_valence_edge_eV": {"(+2/0)": {"r²SCAN": -0.13, "HSE06": 0.8, "DD-PBE0": 1.22, "HISS": 1.27, "HSE06, relaxed": 0.84}, "(+2/+1)": {"r²SCAN": 0.25, "HSE06": 1.41, "DD-PBE0": 1.84, "HISS": 1.96, "HSE06, relaxed": 1.35}, "(+1/0)": {"r²SCAN": -0.5, "HSE06": 0.19, "DD-PBE0": 0.6, "HISS": 0.57, "HSE06, relaxed": 0.33}}, "correlation_energy_U,_the_second_electron's_level_less_the_first's_eV": {"r²SCAN": -0.76, "HSE06": -1.22, "DD-PBE0": -1.24, "HISS": -1.38, "HSE06, relaxed": -1.02}, "notes": ["At charge +1, the film doesn't go back once the defect is undone, but in r²SCAN stays 0.49 eV over where it began.", "At charge +1, r²SCAN's search also reached a form that is 0.43 eV lower, but isn't counted, as it traps its charge on other atoms.", "At charge +1, r²SCAN's search also reached a form that is 0.42 eV lower, but isn't counted, as it spreads its hole over many atoms.", "In r²SCAN the level (+2/0) is under the valence edge, so that charge's holes would rather be in the band.", "In r²SCAN the level (+1/0) is under the valence edge, so that charge's holes would rather be in the band."], "note_on_the_runs": "A run of rough relaxations has up to four, with the time of all and the steps of the longest.", "run_times": ["rough r²SCAN relaxations of a search, in our DFT code, 33 runs (162 atoms): 132 to 1,432 s each on 4 vCPUs (AMD EPYC, Intel Xeon).", "relaxations with a learned potential, and not DFT (162 atoms): 7 s on one shared H100.", "r²SCAN relaxation and single point, in our DFT code, 3 runs (162 atoms): 200 to 295 s each on 8 vCPUs (AMD EPYC, Intel Xeon).", "single points in HSE06, DD-PBE0, HISS, with the search for lower states, in our DFT code, 2 runs (162 atoms): 108 to 112 s each on one H100.", "HSE06 relaxation and single point, in our DFT code, 3 runs (162 atoms): 22 to 67 s each on one H100.", "r²SCAN force constants by finite differences, in our DFT code, 2 runs (162 atoms): 314 to 934 s each on 8 vCPUs (Intel Xeon).", "r²SCAN relaxation and single point, in our DFT code (162 atoms): 12 s on one H200.", "rough r²SCAN relaxations of a search, in our DFT code (162 atoms): 12 s on one H200.", "single points in HSE06, DD-PBE0, HISS, with the search for lower states, in our DFT code (162 atoms): 39 s on one H200.", "HSE06 relaxation and single point, in our DFT code (162 atoms): 19 s on one H200.", "single points in r²SCAN, HSE06, DD-PBE0, HISS, with the search for lower states, in our DFT code (162 atoms): 144 s on one H200.", "single points in HSE06, with the search for lower states, in our DFT code (162 atoms): 42 s on one H200."]}